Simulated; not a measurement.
{"formula": "ScNb2Mn9", "space_group": "C2/m", "property": "plasma frequency and Fermi velocity", "method": {"name": "r²SCAN", "program": "The DFT code and BoltzTraP2 26.3.1", "known_error": "In our tests on 28 metals, its plasma frequencies missed the measured ones by 13% in the median and were mostly too high, most of all in the magnets Fe and FeSn, at 1.7 and 2.6 times the measured."}, "notes": ["BoltzTraP2 interpolated the bands from 3958 irreducible k-points. The sums over the Fermi surface are at 300 K, without spin–orbit coupling. The plasma frequency is Drude's, unscreened. All electrons are taken to have one mean free path λ, which isn't calculated. Correlations that make electrons heavier are left out.", "These are the figures of the magnetic order that is given, and can change much with that order.", "The remaining notes are on the crystal's structure and ground state.", "r²SCAN can give a metal moments that are too large, or that the real one lacks, and can choose the wrong order.", "r²SCAN's large moments on Mn made several metals' volumes over 5% too large in our tests."], "structure": {"cell": {"a": 8.708, "b": 5.111, "c": 8.675, "beta": 110.2}, "sites": [["Sc", "2a", 0, 0, 0], ["Nb", "4i", 0.1295, 0, 0.4255], ["Mn", "2d", 0, 0.5, 0.5], ["Mn", "4i", 0.3367, 0, 0.0111], ["Mn", "4i", 0.407, 0, 0.733], ["Mn", "8j", 0.1729, 0.2476, 0.7446]], "relaxed_in": "r²SCAN", "starting_structure": "a calculated one from the Alexandria database"}, "values": {"plasma_frequency_eV": 1.14, "rms_fermi_velocity_1e5_m_per_s": 1.11, "resistivity_times_mean_free_path_1e-16_ohm_m2": 44.8, "lowest_plasma_frequency_eV": 1.09, "highest_plasma_frequency_eV": 1.19, "resistivity_times_mean_free_path_along_best_axis_1e-16_ohm_m2": 40.0, "resistivity_times_mean_free_path_along_worst_axis_1e-16_ohm_m2": 51.4}, "ground_state": {"method": "r²SCAN", "program": "dft", "energy_above_hull_meV_per_atom": 69, "magnetic_order": "antiferromagnetic"}, "notes_on_the_results": {"notes": ["The plasma frequency is 1.19 eV at 11° from the normal to the ab plane, 1.14 along b and 1.09 at 11° from a, with a root mean square of 1.14. On their own k-mesh, these sums have 0.61 states per eV and atom at the Fermi level.", "The resistivity times λ is 40.0 × 10⁻¹⁶ Ω m² at 18° from the normal to the ab plane, 44.4 along b and 51.4 at 18° from a, with a harmonic mean of 44.8.", "The remaining notes are on the crystal's structure and ground state.", "The crystal's relaxation began in space group R-3m with 12 atoms in the primitive cell, and didn't keep that symmetry."]}, "run_times": {"this_property": ["r²SCAN single point with band energies, 32 runs (24 atoms, 270 k-points, spin-polarised): from 1.7 min (bands at 64 k-points) to 4.7 min (bands at 263 k-points) on 16 vCPUs (AMD EPYC), summing to 91 min.", "BoltzTraP2, band interpolation and Boltzmann transport, 4 runs (24 atoms, 30 bands): from 5 s (64 irreducible k-points) to 14 s (1,334 irreducible k-points) on 4 vCPUs (AMD EPYC), summing to 36 s.", "BoltzTraP2, band interpolation and Boltzmann transport (24 atoms, 30 bands, 3,958 irreducible k-points): 65 s on 32 vCPUs (AMD EPYC).", "Together these used 25 vCPU-hours."]}}